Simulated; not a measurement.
{"fragment": "CCHCCHC", "formula": "C5H2", "face": "Ni(111)", "about": "Part of a network of reactions for the thermal atomic layer deposition of Ni on itself. The slab was cut from the crystal at rev-vdW-DF2's lattice (a = 3.497 Å), and is 6.1 Å thick, with its lowest 50% of atoms held. It's a magnet in rev-vdW-DF2, with up to 0.7 μB on an atom, and the learned potentials that proposed its structures take no spin. In rev-vdW-DF2's tests of this slab with Cl, CO and an adatom, a finer k-mesh than the energies' moved an energy of adsorption by up to 0.01 eV (0.8%), a wider cell (where the site was the same) by 0.007 eV (0.4%), and more held layers by 0.01 eV (0.6%), where the percentages are of those energies' mean size. r²SCAN+rVV10 makes the clean slab a stronger magnet than rev-vdW-DF2 does (0.81 μB an atom against 0.65), and can stand apart on it: counted from CH₄ and H₂, it puts a C atom 0.48 eV higher, against at most 0.13 on the pure metals without spin.", "method": "Plane-wave PAW DFT. rev-vdW-DF2 made the structures and vibrations, from starts that learned potentials proposed, and r²SCAN+rVV10, optB88-vdW and RPBE are single points on those structures. optB88-vdW is close kin to rev-vdW-DF2, so their agreement shows little, and RPBE has no dispersion, so it binds large fragments too weakly. A star marks what is adsorbed. Each fragment is alone in its cell on a clean face, where a film that grows is crowded and rough. Energies are electronic, with no zero-point energy unless they say so. The slab is Ni64, with its lowest 32 atoms held, in a cell of 0.85 nm² by 22.5 Å, with a dipole correction. Its k-mesh is 2×2 shifted for structures and 3×3 shifted for energies, which are extrapolated from a Gaussian smearing of 0.2 eV. Each energy had a search for lower electronic states. rev-vdW-DF2's also tested for a magnet, and the other methods have spin only where it found one. Free molecules and solids were relaxed in rev-vdW-DF2 too, in cells and meshes of their own, and each method has one cutoff for them and the slab. Atoms count as bonded within 1.22 times the sum of their covalent radii plus 0.1 Å, and hollows of different stacking aren't told apart. Wavenumbers are with the slab held still, so by the reduced mass the stretch of a bond to one of its atoms is too low, by up to about half where that atom is much the lighter.", "search": "The learned potential PET-MAD relaxed 112 starts, which were made by docking it at random sites. It then tried 96 changes to the lowest. Another learned potential relaxed 144 more starts. DFT relaxed 2 of the proposed structures.", "known_errors": ["Against 9 binding energies of H, O and small molecules on Ru, Rh and Ir, derived from measurements, the mean absolute error was 0.33 eV (29% of the mean size) in rev-vdW-DF2, 0.49 (43%) in r²SCAN+rVV10, 0.33 (29%) in optB88-vdW and 0.29 (25%) in RPBE. In rev-vdW-DF2, all of them were too strong. RPBE's error is mostly that of NH₃ and two alkanes, which it binds too weakly or not at all. In rev-vdW-DF2, 7 differences between them of over 0.2 eV (0.61 on average) were 25% off, and 100% had the right sign. So rev-vdW-DF2 missed our pass mark (0.2 eV and 25%, with differences under 50% off and 85% right in sign). Trends between faces are barely tested. No measured case had a halogen, a precursor or a large ligand, or was on Mo or a compound.", "A random 75 early fragments were searched again, about three times as hard and from another seed. In rev-vdW-DF2 that found a state over 0.1 eV lower (3% of a mean formation energy) in 6 of them, by at most 0.8 eV. The larger ones among them had had about 50 to 65 starts on PET-MAD, where later ones have 112."], "first_starts_that_became_something_else_on_PET-MAD": {"CHCCCHC*": 4, "cyclo[CCCHCCH]*": 4, "CHC(C)CHC*": 3}, "formation_energy_eV": {"reaction": "5 CH4(g) → CCHCCHC* + 9 H2(g)", "rev-vdW-DF2": 6.32, "r²SCAN+rVV10": 7.12, "optB88-vdW": 6.45, "RPBE": 8.17, "range": "1.85 eV, 26% of their mean size (0.80 eV without RPBE)", "signs": "agree"}, "in_rev-vdW-DF2": {"bonded": "C to 3 Ni (×3); C to 1 Ni (×2)", "bonds_to_the_slab_Å": {"C1–Ni(s)": [1.83, 1.85, 1.92], "C2–Ni(s)": [2.1], "C4–Ni(s)": [1.91, 2.22, 2.23], "C5–Ni(s)": [2.09], "C7–Ni(s)": [1.83, 1.85, 1.92]}, "own_bonds_Å": {"C1–C2": 1.42, "C2–H3": 1.1, "C2–C4": 1.45, "C4–C5": 1.45, "C5–H6": 1.1, "C5–C7": 1.42}, "bader_charge_e": -1.1, "bader_charges_e": {"C1": -0.43, "C2": -0.06, "H3": 0.06, "C4": -0.24, "C5": -0.06, "H6": 0.06, "C7": -0.43}, "work_function_eV": {"clean": 5.33, "with_it": 4.84}, "d_band_centre_of_the_bonded_atoms_when_clean_eV": -1.46, "moment_of_the_cell_μB": {"clean": 41.45, "with_it": 38.07}, "largest_move_of_a_slab_atom_Å": 0.18, "wavenumbers_cm-1": "231 242 277 372 398 429 454 495 511 578 595 796 831 1039 1092 1143 1198 1267 1304 2990 2991", "poses_and_their_eV_above_it_on_the_structures_mesh": [["C to 3 Ni (×3); C to 1 Ni (×2)", 0.0], ["C to 3 Ni (×3); C to 1 Ni (×2)", 0.13]], "structure_Å": "C1 0.00 0.00 1.23; C2 0.30 -1.13 2.03; H3 -0.31 -1.41 2.90; C4 1.35 -2.00 1.55; C5 1.57 -3.34 2.03; H6 1.02 -3.74 2.90; C7 2.41 -4.16 1.23; Ni(s) -1.33 0.75 0.18; Ni(s) -0.19 -1.47 0.02; Ni(s) 1.16 0.78 0.05; Ni(s) 1.04 -3.58 0.02; Ni(s) 2.39 -1.39 0.07; Ni(s) 2.39 -5.68 0.18; Ni(s) 3.65 -3.54 0.04"}, "run_times": ["a search for a fragment's poses with the learned potential PET-MAD (71 atoms): 650 s on 16 vCPUs (Intel Xeon).", "relaxations with a learned potential, and not DFT (71 atoms): 15 s on one shared H100.", "rev-vdW-DF2 relaxation of a slab, 3 runs (64 to 71 atoms): 78 to 174 s each on 16 vCPUs (AMD EPYC, Intel Xeon).", "rev-vdW-DF2 single point on a slab, with a search for lower electronic states, 3 runs (64 to 71 atoms): 138 to 168 s each on 16 vCPUs (AMD EPYC, Intel Xeon).", "r²SCAN+rVV10 single point on a slab, with a search for lower electronic states, 2 runs (64 to 71 atoms): 550 to 1,067 s each on 16 vCPUs (Intel Xeon).", "optB88-vdW single point on a slab, with a search for lower electronic states, 2 runs (64 to 71 atoms): 158 to 210 s each on 16 vCPUs (AMD EPYC).", "RPBE single point on a slab, with a search for lower electronic states, 2 runs (64 to 71 atoms): 234 to 316 s each on 16 vCPUs (Intel Xeon).", "rev-vdW-DF2 force constants of an adsorbate by finite differences in the DFT code, 2 runs (71 atoms): 1,113 to 1,235 s each on 16 vCPUs (AMD EPYC, Intel Xeon)."]}